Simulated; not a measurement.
{"formula": "LaAg8Zn4", "space_group": "I4/mmm", "property": "core-level shift in X-ray photoemission", "of": {"line": "Zn 2p", "reference": "zinc, in space group 194"}, "method": {"name": "r²SCAN without spin–orbit coupling, with a core electron lifted to the Fermi level on one atom in a supercell of 39 atoms, and the valence electrons relaxed (ΔSCF). Our own script subtracts the reference crystal's result", "program": "VASP 6.6.1", "known_error": "In our tests on 43 lines of metals it missed the measured shifts by 0.3 eV on average, and Pd's and Pt's in intermetallics were about 0.6 too high."}, "notes": ["A positive shift is a higher binding energy than the reference's. The initial-state part is from the level's depth in the ground state, and the screening part is positive where the hole is screened less well than in the reference. Satellites, vibrations and surfaces are left out.", "The level's depth is from the crystal's own cell, and the screening part from two runs of the supercell with the same settings, with the hole and without. There the hole's atom is a species of its own, and the others may have softer PAW files.", "The reference was calculated at its measured structure."], "structure": {"cell": {"a": 9.413, "c": 5.205}, "sites": [["La", "2a", 0, 0, 0], ["Ag", "8i", 0.3505, 0, 0], ["Ag", "8j", 0.28, 0.5, 0], ["Zn", "8f", 0.25, 0.25, 0.25]], "relaxed_in": "r²SCAN", "starting_structure": "a calculated one from the Open Quantum Materials Database"}, "values": {"binding_energy_from_the_fermi_level_eV": 1021.55, "binding_energy_shift_eV": -0.25, "initial_state_part_eV": -0.29, "screening_part_eV": 0.04, "counted_from": "the Fermi level", "reference_counted_from": "the Fermi level"}, "ground_state": {"method": "r²SCAN", "program": "our DFT code", "energy_above_hull_meV_per_atom": 0, "magnetic_order": "none"}, "run_times": {"this_property": ["VASP, r²SCAN ground state with its core levels, 2 runs: 24 s (2 atoms, 8,750 k-points) and 5.3 min (13 atoms, 384 k-points) on 16 vCPUs (AMD EPYC).", "VASP, r²SCAN ΔSCF core-level binding energy from a ground state and a core-hole run, 2 runs: 4.3 min (36 atoms, 4×4×4 k-mesh) and 16 min (39 atoms, 32 k-points) on 16 vCPUs (AMD EPYC).", "Together these used 6.9 vCPU-hours.", "Its runs, timed or not, include those on its reference."]}}